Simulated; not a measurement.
{"material": "amorphous Si₈₂Al₁₀Ba₈ oxynitride with 69% N", "family": "silicate glasses and oxynitrides", "design": {"base": "Si", "second": "Ba", "second_percent": 8, "third": "Al", "third_percent": 10, "fourth": null, "fourth_percent": 0, "nitrogen": 69}, "nominal_atomic_percent": {"Al": 4.18, "Ba": 3.35, "N": 40.13, "O": 18.03, "Si": 34.3}, "method": "One cell of this glass, which learned potentials quenched from the melt and DFT then relaxed. One cell's values scatter about the glass's. Springs kept the hot anions from pairing. So fast a quench leaves more disorder than a real glass has, and the composition may really crystallise or unmix. VASP then calculated the cells in r²SCAN+rVV10 at one k-point, without spin. A cell counts as relaxed if no force is over 0.15 eV/Å. A learned potential proposes how the ions follow a strain or a field, and directions in which it slides are pinned. That can leave one cell's modulus a fifth too high. The moduli are Voigt's averages, an upper bound. Neighbours are counted within 1.32 times the cation's usual distance to its three nearest anions, and their means are over the cations. The mean bond length averages each kind of bond's median. The formation energy is from the elements' crystals and molecules, whose runs had their own cutoff and k-meshes, with no correction. The electrons' responses are plain r²SCAN's. The spectrum is of independent electrons on a finer mesh, with the empty bands raised by HSE06's shift. Tauc's line is fitted where α is 30,000 to 200,000 per cm, and no gap is given where it ends well below the cells' lowest transitions. The index is at 633 nm, from ε∞ in a finite field, with that spectrum's dispersion.", "check_against_measurements": {"summary": "Against measurements on dense films and bulk glasses of oxides and oxynitrides, this method's mean error, and its root-mean-square error in a change, were: density 1% low and 5% (45 cases); Young's modulus 18% low and 21% (29 cases); index 1% high and 3% (34 cases); dielectric constant κ 3% low and 37% (76 cases); Tauc gap 13% low and 23% (31 cases, and 1 with no value). Over amorphous materials of all sorts, they were 1% high and 2% for 50 bond lengths, and 1% high and 13% for 53 coordination numbers. No formation energy or thermal conductivity was compared.", "properties": {"density": {"bar": "met", "least_change_taken_as_resolved": "12%"}, "Young's modulus": {"bar": "missed, with an error in a change of 21% (23% among films), against a bar of 11% and 64% for predicting no change", "least_change_taken_as_resolved": "26%"}, "refractive index": {"bar": "missed, with an error in a change of 4.1% among films, against a bar of 3.5% and 19% for predicting no change", "least_change_taken_as_resolved": "7%"}, "dielectric constant κ": {"bar": "missed, with an error in a change of 37% (45% among films), against a bar of 15% and 90% for predicting no change", "least_change_taken_as_resolved": "45%"}, "Tauc gap": {"bar": "missed, with an error in a change of 23%, against a bar of 9% and 39% for predicting no change", "least_change_taken_as_resolved": "26%"}, "mean bond length": {"bar": "missed, with an error in a change of 2.7% among films, against a bar of 2% and 22% for predicting no change", "least_change_taken_as_resolved": "4%"}, "mean coordination number": {"bar": "missed, with an error in a change of 13% (15% among films), against a bar of 10% and 69% for predicting no change", "least_change_taken_as_resolved": "17%"}}}, "atoms_in_the_cell": {"Al": 4, "Ba": 4, "N": 40, "O": 18, "Si": 34}, "density_g_per_cm3": 3.299, "youngs_modulus_gpa": 166.554, "mean_coordination": 4.286, "mean_bond_length_angstrom": 1.914, "formation_energy_ev_per_atom": -1.667, "static_dielectric_constant": 8.635, "refractive_index": 1.901, "tauc_gap_ev": 4.58, "bulk_modulus_gpa": 100.499, "shear_modulus_gpa": 68.049, "electronic_dielectric_constant": 3.52, "hse06_gap_between_levels_at_gamma_ev": 4.111, "failures": [], "structure_from_the_learned_potential": {"cubic_cell_side_angstrom": 10.756, "positions_angstrom": {"Al": [[4.412, 6.351, 4.186], [6.398, 5.313, 5.833], [7.43, 5.704, 3.317], [7.959, 0.051, 8.436]], "Ba": [[3.413, 1.079, 1.804], [4.348, 9.621, 8.704], [1.565, 7.447, 2.283], [0.536, 7.677, 8.708]], "N": [[7.212, 2.224, 0.237], [10.225, 1.28, 4.968], [8.428, 9.82, 1.477], [6.714, 10.337, 9.81], [5.112, 2.565, 5.945], [1.036, 3.62, 4.395], [9.242, 3.595, 9.05], [10.534, 5.751, 5.605], [7.435, 1.666, 5.347], [10.752, 0.379, 0.969], [8.098, 7.303, 2.453], [1.007, 4.715, 9.188], [3.532, 9.374, 6.073], [2.818, 4.318, 1.886], [1.016, 1.969, 9.679], [2.219, 5.815, 6.889], [3.573, 3.146, 4.186], [2.589, 5.814, 4.239], [4.414, 6.687, 2.22], [10.686, 9.401, 3.277], [8.747, 10.478, 6.858], [7.756, 6.159, 5.062], [9.21, 0.848, 9.512], [7.175, 4.066, 6.981], [6.145, 2.111, 3.055], [7.118, 5.228, 9.506], [7.84, 4.349, 2.052], [8.61, 6.386, 7.779], [8.871, 1.904, 2.7], [6.934, 1.749, 8.409], [5.726, 4.882, 4.077], [2.467, 3.011, 7.272], [2.32, 1.175, 5.247], [6.13, 9.056, 1.662], [7.6, 10.007, 4.077], [0.663, 9.927, 6.119], [10.315, 3.283, 0.809], [9.287, 8.296, 5.576], [8.027, 7.936, 10.347], [6.357, 9.179, 6.374]], "O": [[5.855, 7.21, 8.998], [9.598, 5.902, 0.549], [10.258, 5.174, 2.906], [4.447, 5.125, 8.229], [3.285, 7.473, 8.443], [4.954, 8.191, 4.035], [0.142, 1.515, 7.374], [0.693, 9.963, 9.381], [4.67, 5.175, 10.735], [1.215, 7.787, 4.972], [0.964, 1.709, 2.798], [9.047, 3.676, 4.744], [4.818, 6.373, 6.084], [3.424, 9.22, 1.919], [2.505, 0.42, 7.719], [10.363, 8.296, 0.871], [5.106, 0.031, 4.407], [4.581, 1.271, 10.274]], "Si": [[9.029, 6.668, 5.985], [0.032, 0.495, 10.01], [1.586, 1.713, 8.08], [7.913, 9.426, 5.754], [2.303, 10.453, 6.183], [10.111, 9.75, 1.762], [7.574, 8.968, 2.701], [0.098, 3.46, 9.868], [10.356, 4.542, 4.429], [8.321, 2.264, 9.606], [4.719, 8.38, 2.303], [5.017, 9.375, 5.352], [3.77, 6.4, 7.384], [9.454, 4.613, 1.554], [5.282, 3.226, 4.201], [10.245, 0.378, 6.437], [6.128, 1.233, 10.018], [5.473, 5.606, 9.405], [8.855, 2.087, 4.453], [3.382, 2.466, 5.789], [0.968, 1.88, 4.432], [2.456, 4.253, 3.56], [3.974, 5.343, 1.392], [1.447, 6.256, 5.437], [7.51, 6.897, 9.104], [6.572, 0.693, 4.169], [7.444, 2.666, 1.933], [0.003, 8.914, 4.865], [1.914, 4.482, 7.865], [8.159, 4.683, 8.237], [6.658, 2.46, 6.76], [10.388, 1.821, 1.812], [7.244, 9.365, 0.312], [8.963, 7.368, 0.953]]}}, "structure_relaxed_by_dft": {"cubic_cell_side_angstrom": 10.739, "positions_angstrom": {"Al": [[4.403, 6.341, 4.179], [6.389, 5.32, 5.818], [7.41, 5.706, 3.299], [7.938, 0.051, 8.437]], "Ba": [[3.359, 1.063, 1.802], [4.329, 9.603, 8.71], [1.545, 7.388, 2.248], [0.505, 7.697, 8.592]], "N": [[7.203, 2.22, 0.239], [10.215, 1.252, 4.961], [8.41, 9.806, 1.461], [6.69, 10.327, 9.786], [5.102, 2.543, 5.936], [1.04, 3.609, 4.422], [9.243, 3.588, 9.019], [10.523, 5.748, 5.611], [7.423, 1.658, 5.342], [0.009, 0.388, 0.966], [8.084, 7.297, 2.441], [1.027, 4.737, 9.201], [3.515, 9.326, 6.075], [2.802, 4.297, 1.886], [1.031, 1.978, 9.673], [2.224, 5.821, 6.882], [3.561, 3.133, 4.188], [2.587, 5.8, 4.23], [4.411, 6.666, 2.213], [10.68, 9.395, 3.261], [8.733, 10.466, 6.864], [7.754, 6.15, 5.04], [9.211, 0.841, 9.494], [7.148, 4.068, 6.964], [6.13, 2.111, 3.053], [7.106, 5.213, 9.485], [7.827, 4.345, 2.052], [8.594, 6.376, 7.758], [8.856, 1.902, 2.695], [6.928, 1.759, 8.407], [5.713, 4.876, 4.074], [2.472, 3.019, 7.267], [2.319, 1.163, 5.237], [6.107, 9.054, 1.66], [7.579, 9.998, 4.069], [0.664, 9.895, 6.133], [10.291, 3.284, 0.804], [9.278, 8.293, 5.557], [8.009, 7.929, 10.315], [6.348, 9.159, 6.361]], "O": [[5.832, 7.194, 8.981], [9.584, 5.896, 0.546], [10.255, 5.145, 2.911], [4.419, 5.109, 8.218], [3.263, 7.447, 8.487], [4.938, 8.172, 4.025], [0.165, 1.52, 7.359], [0.753, 9.955, 9.382], [4.665, 5.158, 10.72], [1.216, 7.772, 4.935], [0.959, 1.73, 2.794], [9.046, 3.65, 4.765], [4.816, 6.383, 6.081], [3.386, 9.183, 1.915], [2.531, 0.436, 7.7], [10.349, 8.297, 0.848], [5.084, 0.018, 4.397], [4.561, 1.269, 10.264]], "Si": [[9.016, 6.666, 5.966], [0.054, 0.501, 9.992], [1.603, 1.723, 8.079], [7.904, 9.418, 5.748], [2.301, 10.431, 6.179], [10.099, 9.745, 1.746], [7.562, 8.959, 2.694], [0.109, 3.47, 9.85], [10.346, 4.528, 4.447], [8.323, 2.261, 9.595], [4.7, 8.359, 2.292], [4.999, 9.342, 5.344], [3.766, 6.413, 7.385], [9.439, 4.608, 1.553], [5.266, 3.22, 4.193], [10.235, 0.379, 6.441], [6.112, 1.244, 10.002], [5.462, 5.579, 9.387], [8.846, 2.067, 4.449], [3.372, 2.458, 5.794], [0.969, 1.87, 4.433], [2.445, 4.234, 3.561], [3.966, 5.315, 1.392], [1.454, 6.248, 5.428], [7.496, 6.882, 9.083], [6.547, 0.695, 4.164], [7.43, 2.667, 1.933], [0.014, 8.904, 4.848], [1.938, 4.495, 7.877], [8.149, 4.672, 8.213], [6.651, 2.46, 6.747], [10.369, 1.828, 1.803], [7.215, 9.352, 0.302], [8.948, 7.364, 0.936]]}}, "run_times": ["melt and quench on the learned potential PET-MAD-S 1.6 (with VASP's single points, to correct its pressure), 6 runs (98 to 103 atoms): 3,050 to 6,677 s each on 4 vCPUs (AMD EPYC, Intel Xeon).", "r²SCAN+rVV10 relaxation in VASP, 6 runs (98 to 103 atoms): 226 to 861 s each on 16 vCPUs (AMD EPYC, Intel Xeon).", "r²SCAN response to a field in VASP, 4 runs (98 to 101 atoms): 747 to 1,292 s each on 16 vCPUs (AMD EPYC, Intel Xeon).", "r²SCAN+rVV10 force constants in VASP, 4 runs (98 to 101 atoms): 564 to 729 s each on 16 vCPUs (AMD EPYC).", "r²SCAN+rVV10 elastic constants in VASP, 6 runs (98 to 103 atoms): 491 to 1,199 s each on 16 vCPUs (AMD EPYC, Intel Xeon).", "HSE06 levels in VASP, 4 runs (98 to 101 atoms): 118 to 219 s each on 16 vCPUs (AMD EPYC).", "r²SCAN optical spectrum in VASP, 4 runs (98 to 101 atoms): 567 to 620 s each on 16 vCPUs (AMD EPYC)."]}